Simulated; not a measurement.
{"formula": "LiSnO(AsO4)", "space_group": "C2/c", "property": "orbital make-up of the electronic states", "method": {"name": "r²SCAN, with Löwdin's projections of the states", "program": "our DFT code", "known_error": "In our tests on 61 crystals, our DFT code and VASP agreed within 0.05 eV on a centre and 1 point on a share nine times in ten, but another choice of orbitals often changes a share by 10 to 60% of itself, and typically moves a centre by 0.1 eV, or by 0.3 for an early metal's d and 0.7 for a metal's p."}, "notes": ["Our DFT code projects the states on free atoms' orbitals, made orthogonal by Löwdin's method, and our own script averages over energy, so counts and shares are approximate.", "A shell's centre is the mean energy of the middle 80% of its filled states, over all its element's atoms, and its marks are the means around their 10% and 90% points. Its count includes its share of the bonds, so a formally empty shell has one too.", "What a shell has below the lowest energy that is counted, as in the 2s bands of N, O and F, is left out, so its count can be short.", "Energies are from the valence-band top, and states are counted down to −12 eV, or −17 for Sn 5s and As 4s. A shell may have gaps between its marks, so its centre is a mean and needn't be a level. Weight in a distant band can pull a mark far out, and the centre too.", "The shares of the highest filled and the lowest empty state are means over any states that are degenerate with them. Those within 0.3 eV can differ, since a flatter band nearby can outweigh that state.", "The rest of the states lies in shells that aren't named, such as most elements' outer s, or in no orbital, as between the atoms. At the lowest empty state it is so large that the named shells are a poor description. Most metals' empty p shells aren't projected on, so their neighbours' counts and shares take in part of that weight.", "These states are calculated without spin–orbit coupling, which would split Sn 5p.", "The remaining notes are on the crystal's structure and ground state.", "The gap in r²SCAN is typically 20 to 30% too narrow, by our tests."], "structure": {"cell": {"a": 7.62, "b": 8.255, "c": 7.337, "beta": 118.51}, "sites": [["Li", "4e", 0, 0.3098, 0.25], ["Sn", "4a", 0, 0, 0], ["As", "4e", 0, 0.6367, 0.25], ["O", "4e", 0, 0.0834, 0.25], ["O", "8f", 0.0039, 0.2496, 0.5612], ["O", "8f", 0.1879, 0.5002, 0.8483]], "relaxed_in": "r²SCAN", "starting_structure": "a calculated one from the Alexandria database"}, "values": {"filled_shells": {"Sn 5s": {"electrons_per_atom": 0.6, "centre_eV": -6.94, "lower_mark_eV": -11.7, "upper_mark_eV": -3.4}, "Sn 5p": {"electrons_per_atom": 0.9, "centre_eV": -4.29, "lower_mark_eV": -7.4, "upper_mark_eV": -2.0}, "As 4s": {"electrons_per_atom": 0.5, "centre_eV": -8.91, "lower_mark_eV": -9.5, "upper_mark_eV": -6.5}, "As 4p": {"electrons_per_atom": 1.2, "centre_eV": -4.92, "lower_mark_eV": -6.4, "upper_mark_eV": -2.9}, "O 2p": {"electrons_per_atom": 5.0, "centre_eV": -2.42, "lower_mark_eV": -6.2, "upper_mark_eV": -0.7}}, "shares_within_0.3_eV_of_the_valence_band_top_percent": {"O 2p": 98, "the rest": 2}, "shares_within_0.3_eV_of_the_conduction_band_bottom_percent": {"Sn 5s": 27, "O 2p": 19, "As 4s": 14, "Sn 5p": 1, "the rest": 39}, "shares_of_the_highest_filled_state_percent": {"O 2p": 99, "the rest": 1}, "shares_of_the_lowest_empty_state_percent": {"Sn 5s": 27, "O 2p": 16, "As 4s": 14, "the rest": 42}}, "ground_state": {"method": "r²SCAN", "program": "our DFT code", "energy_above_hull_meV_per_atom": 13, "magnetic_order": "none"}, "run_times": {"this_property": ["Our DFT code, r²SCAN single point with density of states (16 atoms, 100 k-points, 1,089-point k-mesh for the density of states): 35 s on 16 vCPUs (Intel Xeon)."]}}